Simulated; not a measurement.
{"material": "amorphous SiO₂/largely crystalline HfO₂ with an oxide layer of 50% Tc and 50% Yb", "family": "dipole layers between amorphous silica and largely crystalline hafnia", "design": {"dopant": "Tc", "codopant": "Yb", "share": 50}, "added_cations_1e14_per_cm2": {"Tc": 3.63, "Yb": 3.63}, "method": "Learned potentials made this structure. NEP89 quenched the two films, and PET-MAD relaxed them, and then, with every mass set to 25 u, melted the middle of the stack at 5000 K, held it at 3200 K for 4.5 ps, cooled it to 1400 K in 9 ps and then to 100 K, and relaxed it. r²SCAN in VASP at 420 eV (PAW, Γ point, dipole correction) then relaxed it for up to 12 steps, towards 0.12 eV/Å. Atoms tagged 0 stayed where the potentials put them, and those tagged 2 moved as one body. A threshold shift is the vacuum step of a blank, which is the same stack with a layer of HfO₂, less this stack's. The learned potential is poor for open 4f shells, so it melted Lu in place of Yb, and only the DFT relaxation tells the two apart. There Yb is trivalent, with its 4f electrons held in the core, so their levels are left out of the gap. In trials with Tc alone, no chain of bonds joined the silica to the hafnia in 8 of 11 cells. The shift of such a cell is that of two separate faces with the oxide between them, and not of a bonded gate stack. Our DFT code has no PAW file of Eu, Gd or Yb with 4f in the core, so VASP calculated these cells. The undoped ones are our DFT code's.", "check_against_measurements": "This method missed its check: for six elements, differences between mean shifts were 0.32 V off, where 0.25 was allowed and predicting no change gives 0.44. That supports a large change's direction, and not its size. The other quantities are unchecked. No measured shift was compared for Tc. No measured shift was compared for Yb.", "limits": "There is no silicon channel, gate metal or fixed charge, and the layer was put at the interface by hand. The potentials have no explicit long-range electrostatics. PET-MAD's energies favour large dipoles more than r²SCAN's do, so it probably exaggerates differences between layers. The slab's free faces can set its gap. The melt's height is fixed by an assumed volume for each oxide, which the added thickness mostly repeats.", "note": "This is one small glass. Its step scatters from glass to glass by 0.6 to 1.2 V, depending on the layer, so only the mean of many is a prediction. A state's shares are of its weight inside VASP's PAW spheres, and another division would give other shares.", "zero_of_the_shifts": "The blank only adds HfO₂ to HfO₂, which should shift nothing, yet its vacuum step lies 0.26 ± 0.05 V from that of the stack with no layer, for an unknown cause. So the zero of these shifts is unsure by about that much, and those from the blank were mostly more negative than the measured ones.", "left_out_of_the_mean_because": "the gap was under 0.2 eV", "r2SCAN": {"vacuum_step_hafnia_less_silica_eV": -3.458, "slab_gap_eV": 0.028, "highest_filled_state_shares": {"O": 0.97, "Si": 0.01, "Hf": 0.0, "Tc": 0.0, "Yb": 0.02}, "lowest_empty_state_shares": {"O": 0.35, "Si": 0.0, "Hf": 0.04, "Tc": 0.61, "Yb": 0.0}, "threshold_shift_V": 2.451, "largest_force_left_eV_per_angstrom": 0.467, "dopants": {"Tc": {"effective_coordination_number": 4.21, "oxygen_bond_angstrom": 1.748, "share_of_its_oxygens_on_Si": 0.11, "share_of_its_oxygens_on_Hf": 0.56}, "Yb": {"effective_coordination_number": 4.38, "oxygen_bond_angstrom": 2.139, "share_of_its_oxygens_on_Si": 0.37, "share_of_its_oxygens_on_Hf": 0.63}}, "Si_O_Si_bridges": 44, "oxygens_on_one_Si": 9, "O_O_bonds": 0}, "structure_from_the_learned_potentials": {"cell_angstrom": [10.5, 10.5, 31.0], "elements": "O Si O Si O O O O O O Si O Si O O O O Si O Si O O O Si O O Si O O O O Si Si Si O O Si O Si O O O O O O O Si Si Si O Si O Si Si O Si O O O O Si O Si Si O O O O O O Si O O Hf O O Hf Hf Hf Hf O Hf O O Hf O Hf Hf Hf Hf O Hf O O O Hf O O Hf Hf O O O O O O O O O O O Hf Hf O O O O O Hf O Hf Hf O Hf Hf O O O Hf O O O O O O O Hf O O O O O O O O Tc Yb O Yb O O Yb O O Tc O Yb O O O O O O O O O Tc O O O Tc O", "tags": "0111001110100100101001000110011000001110001100011101000001111011111110112112122221121222211112211221122221221212112122212112111222211211111212111111111111111111111111111111", "positions_angstrom": [[3.092, 1.121, 7.708], [0.342, 8.695, 11.547], [5.474, 5.929, 9.656], [5.921, 9.093, 10.955], [2.183, 6.984, 5.916], [3.866, 6.94, 7.957], [1.794, 2.208, 9.708], [10.245, 8.233, 10.074], [2.86, 0.756, 11.656], [9.058, 6.115, 8.626], [2.872, 9.84, 10.828], [5.565, 9.463, 7.549], [1.804, 0.98, 8.673], [10.35, 5.79, 10.733], [3.583, 2.873, 5.894], [0.832, 9.074, 6.555], [9.392, 1.331, 10.042], [8.568, 6.41, 7.115], [2.059, 10.096, 9.444], [7.041, 9.083, 8.111], [3.903, 4.361, 8.191], [10.318, 7.843, 12.76], [1.005, 6.893, 8.228], [4.42, 4.039, 6.676], [9.868, 6.897, 6.226], [5.899, 7.654, 11.665], [6.989, 1.289, 12.112], [9.535, 0.22, 5.547], [8.294, 2.97, 8.176], [0.612, 2.199, 12.01], [4.406, 9.45, 10.51], [8.001, 0.454, 6.08], [0.483, 0.132, 6.282], [3.167, 1.306, 6.103], [6.786, 10.088, 5.342], [8.024, 4.979, 6.493], [3.309, 4.996, 11.841], [7.554, 5.757, 11.32], [9.01, 5.031, 11.424], [7.524, 7.674, 7.357], [7.779, 2.079, 5.901], [0.487, 0.898, 7.728], [6.939, 8.961, 9.686], [9.42, 4.791, 12.926], [7.997, 10.326, 7.609], [5.934, 3.531, 6.883], [3.774, 6.914, 6.313], [8.286, 2.489, 9.752], [2.091, 2.162, 11.318], [1.994, 8.661, 11.501], [7.532, 3.424, 6.825], [4.925, 5.237, 12.075], [3.947, 5.738, 9.064], [5.308, 9.598, 5.952], [4.627, 8.132, 5.601], [0.841, 7.464, 6.704], [4.285, 0.281, 5.535], [6.93, 2.014, 10.59], [6.55, 10.221, 11.902], [10.463, 10.231, 11.76], [9.884, 1.197, 11.605], [4.343, 5.45, 5.849], [10.342, 6.756, 9.417], [5.993, 6.105, 11.194], [8.879, 3.736, 10.522], [2.4, 5.612, 12.972], [3.025, 3.388, 11.739], [2.968, 5.649, 10.337], [8.576, 1.391, 12.536], [1.712, 0.873, 5.47], [3.639, 6.699, 18.608], [6.142, 1.746, 13.396], [3.739, 3.12, 23.652], [8.976, 6.559, 21.492], [9.142, 4.055, 16.811], [8.94, 8.366, 25.606], [6.495, 4.753, 20.222], [10.237, 3.115, 25.234], [2.325, 8.368, 24.133], [4.989, 3.116, 25.236], [6.46, 10.116, 23.844], [0.42, 3.105, 17.75], [0.84, 5.045, 18.389], [8.989, 6.615, 23.648], [4.07, 10.043, 21.529], [8.939, 1.368, 25.606], [10.236, 6.615, 25.234], [10.238, 10.115, 25.235], [7.574, 1.366, 24.13], [1.165, 4.935, 20.415], [5.113, 4.799, 21.719], [3.934, 3.079, 21.517], [5.175, 8.165, 21.507], [8.989, 10.114, 23.649], [3.691, 8.368, 25.609], [9.16, 3.073, 21.493], [7.034, 8.678, 18.422], [3.69, 4.872, 25.61], [2.324, 4.869, 24.134], [3.968, 6.523, 21.646], [5.681, 9.968, 20.122], [0.881, 4.866, 25.656], [3.69, 1.369, 25.609], [8.94, 4.867, 25.607], [1.212, 6.618, 23.845], [3.161, 7.133, 15.521], [8.99, 3.116, 23.648], [6.133, 8.365, 25.654], [5.827, 7.222, 14.724], [6.462, 3.115, 23.845], [7.181, 6.807, 20.384], [4.988, 10.115, 25.235], [6.552, 1.412, 20.104], [8.389, 8.45, 21.954], [6.132, 1.365, 25.657], [0.275, 9.999, 20.297], [1.211, 3.116, 23.847], [1.211, 10.118, 23.846], [7.575, 4.866, 24.131], [10.232, 4.777, 21.791], [2.324, 1.367, 24.134], [1.803, 5.832, 16.675], [2.657, 8.324, 21.941], [7.574, 8.366, 24.131], [9.167, 10.292, 21.474], [2.564, 3.29, 20.088], [2.54, 4.908, 22.058], [3.739, 10.117, 23.65], [4.988, 6.615, 25.234], [6.46, 6.615, 23.844], [3.74, 6.619, 23.65], [0.202, 6.938, 20.59], [2.593, 1.41, 21.999], [0.882, 8.366, 25.658], [1.87, 3.741, 16.526], [5.188, 3.119, 19.705], [1.393, 1.285, 20.306], [7.75, 4.83, 21.932], [0.032, 3.071, 19.838], [0.882, 1.365, 25.658], [7.772, 1.353, 21.961], [6.132, 4.865, 25.656], [0.358, 6.156, 15.536], [10.369, 1.464, 21.786], [6.627, 4.82, 17.928], [8.37, 0.213, 17.626], [3.635, 3.146, 17.817], [4.746, 2.308, 16.399], [1.598, 8.411, 19.881], [8.274, 6.734, 16.784], [5.086, 6.31, 19.603], [5.825, 1.038, 15.325], [8.279, 0.28, 19.726], [7.767, 10.498, 16.013], [8.267, 5.307, 17.641], [2.206, 7.409, 17.967], [0.438, 6.054, 13.475], [9.462, 1.556, 17.458], [4.736, 9.655, 15.568], [9.393, 9.39, 17.853], [1.709, 1.707, 18.286], [2.746, 6.381, 20.034], [5.089, 1.374, 21.592], [4.363, 8.232, 18.667], [6.706, 0.985, 18.051], [7.739, 3.109, 20.015], [4.407, 8.113, 14.784], [3.926, 8.502, 13.235], [3.737, 5.369, 17.673], [2.831, 10.268, 20.021], [5.997, 8.146, 19.624], [8.855, 5.49, 19.265]]}, "structure_after_r2SCAN": {"cell_angstrom": [10.5, 10.5, 31.0], "elements": "O Si O Si O O O O O O Si O Si O O O O Si O Si O O O Si O O Si O O O O Si Si Si O O Si O Si O O O O O O O Si Si Si O Si O Si Si O Si O O O O Si O Si Si O O O O O O Si O O Hf O O Hf Hf Hf Hf O Hf O O Hf O Hf Hf Hf Hf O Hf O O O Hf O O Hf Hf O O O O O O O O O O O Hf Hf O O O O O Hf O Hf Hf O Hf Hf O O O Hf O O O O O O O Hf O O O O O O O O Tc Yb O Yb O O Yb O O Tc O Yb O O O O O O O O O Tc O O O Tc O", "tags": "0111001110100100101001000110011000001110001100011101000001111011111110112112122221121222211112211221122221221212112122212112111222211211111212111111111111111111111111111111", "positions_angstrom": [[3.092, 1.121, 7.708], [0.375, 8.69, 11.553], [5.472, 5.932, 9.673], [5.958, 9.112, 10.958], [2.183, 6.984, 5.916], [3.866, 6.94, 7.957], [1.811, 2.206, 9.722], [10.263, 8.206, 10.105], [2.882, 0.757, 11.664], [9.058, 6.115, 8.626], [2.9, 9.841, 10.83], [5.565, 9.463, 7.549], [1.804, 0.98, 8.673], [10.358, 5.777, 10.744], [3.583, 2.873, 5.894], [0.832, 9.074, 6.555], [9.439, 1.32, 10.037], [8.568, 6.41, 7.115], [2.064, 10.102, 9.466], [7.041, 9.083, 8.111], [3.903, 4.361, 8.191], [10.36, 7.836, 12.787], [1.005, 6.893, 8.228], [4.42, 4.039, 6.676], [9.868, 6.897, 6.226], [5.99, 7.665, 11.66], [7.019, 1.316, 12.067], [9.535, 0.22, 5.547], [8.294, 2.97, 8.176], [0.641, 2.183, 12.028], [4.431, 9.438, 10.529], [8.001, 0.454, 6.08], [0.483, 0.132, 6.282], [3.167, 1.306, 6.103], [6.786, 10.088, 5.342], [8.024, 4.979, 6.493], [3.337, 5.007, 11.853], [7.564, 5.7, 11.325], [9.031, 5.014, 11.434], [7.524, 7.674, 7.357], [7.779, 2.079, 5.901], [0.487, 0.898, 7.728], [6.972, 9.01, 9.697], [9.438, 4.825, 12.963], [7.997, 10.326, 7.609], [5.934, 3.531, 6.883], [3.774, 6.914, 6.313], [8.334, 2.481, 9.73], [2.118, 2.168, 11.323], [2.025, 8.665, 11.527], [7.532, 3.424, 6.825], [4.944, 5.27, 12.108], [3.947, 5.738, 9.064], [5.308, 9.598, 5.952], [4.627, 8.132, 5.601], [0.841, 7.464, 6.704], [4.285, 0.281, 5.535], [6.97, 1.998, 10.549], [6.526, 10.254, 11.946], [10.473, 10.214, 11.792], [9.917, 1.184, 11.598], [4.343, 5.45, 5.849], [10.352, 6.738, 9.413], [6.015, 6.11, 11.196], [8.93, 3.691, 10.572], [2.442, 5.628, 13.01], [3.04, 3.399, 11.773], [2.98, 5.648, 10.356], [8.598, 1.375, 12.523], [1.712, 0.873, 5.47], [3.846, 6.867, 18.681], [6.208, 1.896, 13.328], [4.03, 3.361, 23.719], [9.28, 6.806, 21.561], [9.402, 4.307, 16.982], [9.231, 8.608, 25.674], [6.748, 4.978, 20.324], [10.528, 3.356, 25.302], [2.616, 8.609, 24.201], [5.28, 3.357, 25.303], [6.751, 10.357, 23.911], [0.708, 3.317, 17.818], [1.137, 5.239, 18.452], [9.28, 6.856, 23.716], [4.334, 10.271, 21.626], [9.23, 1.61, 25.673], [10.528, 6.856, 25.301], [10.529, 10.356, 25.302], [7.865, 1.607, 24.198], [1.437, 5.147, 20.468], [5.381, 5.042, 21.811], [4.217, 3.306, 21.603], [5.388, 8.386, 21.622], [9.28, 10.356, 23.716], [3.982, 8.61, 25.677], [9.456, 3.319, 21.573], [7.154, 8.787, 18.42], [3.981, 5.113, 25.678], [2.615, 5.11, 24.202], [4.2, 6.739, 21.73], [6.009, 10.141, 20.233], [1.172, 5.107, 25.724], [3.981, 1.61, 25.676], [9.231, 5.108, 25.674], [1.503, 6.859, 23.913], [3.443, 7.163, 15.553], [9.281, 3.357, 23.715], [6.424, 8.606, 25.722], [6.063, 7.334, 14.598], [6.753, 3.356, 23.913], [7.406, 7.121, 20.433], [5.279, 10.356, 25.303], [6.86, 1.664, 20.23], [8.686, 8.686, 22.024], [6.424, 1.606, 25.724], [0.571, 10.226, 20.402], [1.502, 3.357, 23.914], [1.502, 10.359, 23.914], [7.866, 5.107, 24.198], [10.512, 5.024, 21.857], [2.615, 1.608, 24.202], [2.09, 5.99, 16.655], [2.906, 8.571, 22.013], [7.865, 8.607, 24.199], [9.463, 10.532, 21.543], [2.842, 3.52, 20.201], [2.812, 5.147, 22.136], [4.03, 10.358, 23.718], [5.279, 6.856, 25.302], [6.751, 6.856, 23.911], [4.031, 6.86, 23.718], [0.488, 7.186, 20.67], [2.882, 1.638, 22.081], [1.173, 8.607, 25.726], [2.157, 3.909, 16.598], [5.485, 3.358, 19.834], [1.668, 1.521, 20.403], [8.032, 5.11, 21.996], [0.308, 3.303, 19.928], [1.173, 1.606, 25.726], [8.07, 1.595, 22.049], [6.424, 5.106, 25.724], [0.569, 6.225, 15.612], [10.652, 1.708, 21.864], [6.912, 5.143, 18.081], [8.562, 0.531, 17.667], [3.898, 3.282, 17.858], [4.987, 2.438, 16.449], [1.883, 8.651, 19.922], [8.616, 6.979, 16.892], [5.314, 6.53, 19.717], [5.912, 1.163, 15.211], [8.566, 0.516, 19.823], [7.918, 10.868, 16.073], [8.56, 5.581, 17.776], [2.457, 7.579, 18.002], [0.493, 6.068, 13.509], [9.728, 1.805, 17.536], [4.967, 9.72, 15.49], [9.484, 9.641, 17.86], [1.999, 1.95, 18.409], [2.98, 6.607, 20.118], [5.363, 1.581, 21.662], [4.568, 8.42, 18.779], [6.942, 1.248, 18.219], [8.009, 3.361, 20.13], [4.62, 8.167, 14.721], [4.055, 8.522, 13.206], [4.0, 5.521, 17.803], [3.131, 10.51, 20.107], [6.199, 8.36, 19.721], [9.137, 5.786, 19.408]]}, "run_times": ["melt and quench of 2 cells with the learned potential PET-MAD, 64 runs (172 atoms): 3,918 to 6,129 s each on 4 vCPUs (AMD EPYC).", "r²SCAN relaxation in VASP, 125 runs (172 atoms): 1,512 to 23,569 s each on 16 vCPUs (AMD EPYC, Intel Xeon).", "HSE06 single point in VASP, 4 runs (172 atoms): 1,584 to 2,868 s each on 16 vCPUs (AMD EPYC).", "r²SCAN relaxation in VASP, with no result as it passed its time limit, 2 runs: 24,004 s each on 16 vCPUs (AMD EPYC)."]}